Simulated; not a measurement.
{"formula": "NpCu4Al8", "space_group": "I4/mmm", "property": "Mössbauer parameters", "of": {"nucleus": "237Np"}, "method": {"name": "r²SCAN", "program": "dft", "known_error": "In our tests its isomer shifts missed 6 measured ones by 6 mm/s on average, of a range of 92."}, "notes": ["The parameters are for atoms at rest. They are calculated with harder PAW data than usual. Velocities are for the γ ray of 59.54 keV. The coupling is eQVzz, for the ground level's tabulated quadrupole moment Q of +3886 mb (Stone, IAEA, INDC(NDS)-0833, 2021).", "The isomer shift is against NpAl₂, from the density at the nucleus by a straight line that is fitted to the measured shifts of 6 sites. So few sites, of which only one is in a metal, make the known error itself unsure. The one of Np(VI) was missed by 16 mm/s when it was left out of the fit. We haven't compared this nucleus's calculated couplings with measured ones.", "Spin–orbit coupling is left out, which can move the gradients at and beside Np. In our tests it moved some heavy elements' by next to nothing, and Bi's in Bi₂Se₃ by over half.", "The gradients are those of the magnetic state, whose order, uneven filling of the orbitals or slight distortion can give a site a gradient or an asymmetry that the structure's symmetry forbids.", "The remaining notes are on the crystal's structure and ground state.", "A partly filled 5f shell has several states in r²SCAN, and a calculation can end in one that is up to 0.1 eV per atom above the lowest, with another gap and another ranking of the magnetic orders. In our tests, r²SCAN's volumes for metals with moments on uranium, plutonium or americium ran from 6% too small to 15% too large.", "The ground state's moments on neptunium are the spins alone, without the orbital moments that spin–orbit coupling brings. The real moments on neptunium, and their order, may be quite different, and in many such metals they vanish.", "DFT can miss strong correlation in the 5f bands of neptunium, so the real states at the Fermi level may be quite different.", "r²SCAN can give a metal moments that are too large, or that the real one lacks, and can choose the wrong order."], "structure": {"cell": {"a": 8.779, "c": 5.072}, "sites": [["Np", "2a", 0, 0, 0], ["Cu", "8f", 0.25, 0.25, 0.25], ["Al", "8i", 0.3477, 0, 0], ["Al", "8j", 0.2803, 0.5, 0]], "relaxed_in": "r²SCAN", "starting_structure": "a calculated one from the Materials Project"}, "values": {"sites": {"Np": {"isomer_shift_mm_per_s": 13, "quadrupole_coupling_mm_per_s": null}}}, "ground_state": {"method": "r²SCAN", "program": "dft", "energy_above_hull_meV_per_atom": 0, "magnetic_order": "antiferromagnetic"}, "notes_on_the_results": {"notes": ["At Np the calculation gives a quadrupole coupling eQVzz of +12.83 mm/s, from Vzz = +6.56 along c and η = 0.04 (a coarser mesh of k-points changes it by 1.54 mm/s), with Vzz in 10²¹ V/m².", "No quadrupole coupling is given as a value, since the f shell may be partly filled, and this calculation can't be relied on for which of its orbitals are filled.", "No hyperfine field is given, since at Np it usually comes mostly from the 5f electrons' orbital moment, which needs spin–orbit coupling."]}, "run_times": {"this_property": ["r²SCAN single point with electric field gradients, 2 runs (26 atoms, spin-polarised, 800 eV cutoff): 3.4 min (128 k-points) and 14 min (240 k-points) on 16 vCPUs (AMD EPYC)."]}}